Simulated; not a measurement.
{"formula": "Bi4Se3S3", "space_group": "Pmc2_1", "property": "point defect", "of": {"defect": "S vacancy", "site": ["S", "2b", 0.5, 0.4456, 0.2738]}, "method": {"name": "r²SCAN+rVV10 supercell at one k-point, searched from several starting structures in PBEsol, corrected for its size, and set against HSE06's band edges", "program": "VASP 6.6.1, with our DFT code for the band edges and the permittivity, and pydefect 0.10.1 for the correction", "known_error": "Seven anion vacancies' levels were 0.6 eV from measured ones on average; formation energies were 0.5 eV off for Schottky and Frenkel pairs, nearly all in halides, and a like calculation of neutral oxygen vacancies was 0.8 eV off."}, "notes": ["Charges from +2 to 0 were calculated, in a supercell of 60 atoms whose images lie 11.3 Å apart. There, at one mean-value k-point, away from Γ, VASP relaxed nine defect structures with PBEsol, and then, with r²SCAN+rVV10, the best at each charge that the defect held. A relaxation stops, often at its first step in the second functional, once it is predicted to gain under 4 meV more in the first or 8 meV in the second, and that gain is counted. One that runs out of steps may have up to 50 meV left. The size correction (after Kumagai and Oba) uses a static permittivity of 20 to 107 by axis. Of three sites it is on the one that is lowest at a charge of +2, by 0.25 and 0.25 eV in PBEsol. Its other charges were started only there, and on another site its levels may differ.", "The remaining notes are on the crystal's structure and ground state.", "Without spin–orbit coupling, the gap in r²SCAN+rVV10 of a compound of Pb, Bi or Po can be far wider than the real one, as it is in PbTe and Bi₂Te₃.", "With spin–orbit coupling a gap in r²SCAN+rVV10 is usually too narrow, so it needn't be nearer the real one than the gap without."], "caution": "Some of these results are doubtful; see the notes after them.", "values": {"host_band_gap_eV": 1.68, "stable_charges": [2, 0], "further_charges_may_be_stable": true, "transition_levels": [{"charges": "+2/0", "above_valence_band_eV": 1.33, "below_conduction_band_eV": 0.35}], "formation_energy_with_fermi_level_at_valence_band_top_eV": {"+2": -1.55, "0": 1.11}, "formation_energy_with_fermi_level_in_mid_gap_eV": 0.13, "growth_for_these_energies": {"favours_the_defect": "most", "chemical_potentials_from_elements_at_0_K_eV": {"S": -0.76}, "in_equilibrium_with": ["the phases into which the crystal would decompose, in its place", "elemental Bi", "solid Bi₂S₃ from the Materials Project"]}, "opposite_growth": {"chemical_potentials_from_elements_at_0_K_eV": {"S": -0.02}, "in_equilibrium_with": ["the phases into which the crystal would decompose, in its place", "elemental Se", "solid Bi₂S₃ from the Materials Project", "solid Bi₂Se₂S (structure by analogy)"], "adds_to_formation_energy_eV": 0.73}}, "structure": {"cell": {"a": 4.062, "b": 11.312, "c": 11.572}, "sites": [["Bi", "2a", 0, 0.0877, 0], ["Bi", "2a", 0, 0.2911, 0.3265], ["Bi", "2b", 0.5, 0.2114, 0.6505], ["Bi", "2b", 0.5, 0.4215, 0.9702], ["Se", "2a", 0, 0.0469, 0.7099], ["Se", "2a", 0, 0.3846, 0.5433], ["Se", "2b", 0.5, 0.1177, 0.4337], ["S", "2a", 0, 0.3075, 0.8651], ["S", "2b", 0.5, 0.1991, 0.1063], ["S", "2b", 0.5, 0.4456, 0.2738]], "relaxed_in": "r²SCAN+rVV10", "starting_structure": "a calculated one from the Materials Project"}, "ground_state": {"method": "r²SCAN+rVV10", "program": "our DFT code", "energy_above_hull_meV_per_atom": 11, "magnetic_order": "none"}, "notes_on_the_results": {"notes": ["Aligned by the mean electrostatic potential, HSE06's valence-band top lies 0.23 eV below r²SCAN+rVV10's, and its conduction-band bottom 0.08 eV above r²SCAN+rVV10's, whose gap is 1.38 eV with the supercell's settings. These values leave out spin–orbit coupling, which narrows the ground state's gap by 0.51 eV. Unless it is said below, a deep level stays put while those edges move, so its depth changes by that edge's shift.", "The level (+2/0) takes more than one electron at once (negative U), and there the charge +1 lies 0.34 eV higher by a hydrogen-like estimate.", "At a charge of +2, its 3 nearest Bi (at first 2.74 Å away) move about 0.4 Å outwards. At a charge of 0, its 3 nearest Bi (at first 2.74 Å away) move by up to 0.4 Å outwards and 0.5 Å inwards.", "These energies put the crystal 11 meV per atom above its competing phases of other formulas, which is within the functional's error, so it is taken as level with them, which narrows the chemical potentials' range or fixes them.", "No run was made at a negative charge, since the search stops where PBEsol shows no level of the defect's own for more electrons, so such a state isn't ruled out.", "With the Fermi level at the valence-band top, Se on S's site and a distant vacancy of Se together cost 0.6 eV less, so there this vacancy may turn into such a pair. A separate search, for the crystal's doping limits, found this defect lower, with a formation energy at the valence-band top of 2.57 eV at a charge of −1 and 3.66 eV at −2, though perhaps on another site. So a stable charge or a level may be missing or wrong here.", "With the Fermi level less than 0.78 eV above the valence-band top its energy is below zero, so it would form until it had pushed the Fermi level back."]}, "run_times": {"this_property": ["Our DFT code, r²SCAN single point, 2 runs (20 atoms): 25 s (20 k-points) and 49 s (84 k-points) on 4 vCPUs (AMD EPYC).", "Our DFT code, r²SCAN single point with band energies, 2 runs (20 atoms, 20 k-points): 19 s (bands at 18 k-points) and 28 s (bands at 59 k-points) on 16 vCPUs (AMD EPYC).", "Our DFT code, r²SCAN single point with band energies, 2 runs (20 atoms): 31 s (20 k-points, bands at 7 k-points) and 41 s (63 k-points, bands at 4 k-points) on 4 vCPUs (AMD EPYC).", "Our DFT code, HSE06 single point with band energies (20 atoms, 32 k-points, bands at 3 k-points): 3.5 min on 32 vCPUs (AMD EPYC).", "Our DFT code, r²SCAN DFPT Γ-point phonons, permittivity and Born charges with their ground state (20 atoms, 40 k-points, further k-points of its own for the field's response): 5.7 min on 16 vCPUs (AMD EPYC).", "pydefect, finite-size charge corrections, 7 runs: 3 to 4 s each on 4 vCPUs (AMD EPYC), summing to 24 s.", "Its runs, timed or not, include those on the perfect crystal, and any on an element, but not those behind its hull of competing phases."]}}